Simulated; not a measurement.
{"material": "β-Al₀.₅Ga₁.₅O₃/β-AlIn₀.₂₅Ga₀.₇₅O₃ on β-Al₁.₂₅Ga₀.₇₅O₃(001)", "family": "junctions of β-Ga₂O₃'s alloys", "design": {"substrate": "beta-Al1.25Ga0.75O3", "face": "001", "first": "beta-Al0.5Ga1.5O3", "second": "beta-AlIn0.25Ga0.75O3"}, "junction": "β-Al₀.₅Ga₁.₅O₃/β-AlIn₀.₂₅Ga₀.₇₅O₃ on β-Al₁.₂₅Ga₀.₇₅O₃(001)", "structure": "β-gallia", "substrate": "β-Al₁.₂₅Ga₀.₇₅O₃", "face": "(001)", "method": {"program": "dft", "version": "0.2.0 for most permittivities and relaxations of superlattices", "settings": "PAW at 520 eV. Each layer is relaxed in r²SCAN as a strained bulk crystal. Its band edges are those of a dielectric-dependent hybrid, which is PBE0 with its share of exact exchange set once to the inverse of the layer's electronic permittivity in r²SCAN. r²SCAN adds the shifts from a finer k-mesh and from spin–orbit coupling. The potentials at the atoms of an r²SCAN superlattice line up the two layers, whose middles are held while the interfaces relax, and the barriers are the mean of its two interfaces'."}, "check_against_measurements": {"summary": "The barrier for electrons was compared with 10 measured junctions of β-(Al,Ga)₂O₃ on β-Ga₂O₃ (Bhuiyan et al., 2020, 2021 and 2023; Wakabayashi et al., 2018), each a valence offset from photoemission plus measured gaps, with up to 52% Al, which was rounded to eighths. Its mean error was 0.07 eV in a value and 0.12 eV in a change between two junctions, but nine of the ten come from one laboratory and are uncertain by 0.15 to 0.2 eV, and four are on (100), which isn't offered here since its calculated value depends by up to 0.2 eV on where the alloy's cell is cut. The barrier for holes, on which the type of alignment rests, failed its check, and the face's effect, alloys with In or more Al, other substrates and the gaps are unchecked.", "properties": {"barrier for electrons": {"bar": "met", "least_change_taken_as_resolved": "0.2 eV"}}, "failed": {"barrier for holes": "an error in a change of 0.133 eV, against a bar of 0.06 and 0.125 for predicting no change"}}, "warnings": "An alloy is one small ordered cell, the interfaces are undoped, and the atoms don't vibrate. Whether a layer could be grown, or would relax its strain, separate or take another structure, is untested.", "definitions": "The barrier for electrons is the second layer's conduction edge less the first's, and that for holes is the first's valence edge less the second's. Of the four methods, the last is the result, and the only one that the check against measurements speaks of. The substrate only sets the lattice in the plane. Strain is positive under tension, against a lattice that in an alloy is interpolated linearly between calculated ones.", "barriers_from_the_first_layer_into_the_second_eV": {"r²SCAN": {"electrons": 0.055, "holes": -0.001}, "HSE06": {"electrons": 0.012, "holes": 0.017}, "dielectric-dependent hybrid": {"electrons": 0.052, "holes": 0.105}, "that hybrid with spin–orbit coupling": {"electrons": 0.053, "holes": 0.105}}, "calculated_alignment": "between straddling and staggered, as one barrier is under 0.1 eV", "layers": [{"material": "β-Al₀.₅Ga₁.₅O₃", "is_an_ordered_model_of_an_alloy": true, "strains_along_the_cell_vectors_in_the_plane_percent": [-1.38, -1.63], "principal_strains_in_the_plane_percent": [-1.63, -1.38], "strain_along_the_growth_percent": 0.89, "mean_bonds_A": {"Al–O": 1.926, "Ga–O": 1.976, "Ga–O in tetrahedra": 1.836}, "electronic_permittivity_r2scan": 3.54, "share_of_exact_exchange": 0.282, "orbitals_of_the_edges_r2scan": {"valence": {"O 2p": 0.984, "Ga 4p": 0.005, "Ga 3d": 0.006}, "conduction": {"O 2s": 0.31, "O 2p": 0.048, "Al 3s": 0.071, "Ga 4s": 0.553, "Ga 4p": 0.018}}, "gap_eV": {"r²SCAN": 3.509, "HSE06": 4.642, "dielectric-dependent hybrid": 5.702, "that hybrid with spin–orbit coupling": 5.703}, "structure_before_relaxing_A": {"symbols": ["O", "O", "O", "O", "O", "O", "O", "O", "O", "O", "O", "O", "Al", "Ga", "Al", "Ga", "Ga", "Ga", "Ga", "Ga"], "cell": [[11.975, 0.0, 0.0], [0.0, 2.958, 0.0], [-1.393627, 0.0, 5.644058]], "positions": [[1.822576, 0.0, 0.620846], [7.810076, 1.479, 0.620846], [5.581438, 0.0, 1.450523], [11.568938, 1.479, 1.450523], [9.29431, 0.0, 2.466453], [3.30681, 1.479, 2.466453], [1.287063, 0.0, 3.177605], [7.274563, 1.479, 3.177605], [4.999935, 0.0, 4.193535], [-0.987565, 1.479, 4.193535], [8.758797, 0.0, 5.023212], [2.771297, 1.479, 5.023212], [7.465901, 0.0, 1.772234], [1.478401, 1.479, 1.772234], [3.115472, 0.0, 3.871824], [9.102972, 1.479, 3.871824], [10.611556, 0.0, 1.157032], [4.624056, 1.479, 1.157032], [-0.030184, 0.0, 4.487026], [5.957316, 1.479, 4.487026]]}, "structure_after_relaxing_A": {"symbols": ["O", "O", "O", "O", "O", "O", "O", "O", "O", "O", "O", "O", "Al", "Ga", "Al", "Ga", "Ga", "Ga", "Ga", "Ga"], "cell": [[11.975, 0.0, 0.0], [0.0, 2.958, 0.0], [-1.39068, 0.0, 5.642906]], "positions": [[1.893735, -0.0, 0.633996], [7.789827, 1.479, 0.664107], [5.620267, 0.0, 1.433682], [11.576817, 1.479, 1.439017], [9.240644, 0.0, 2.439275], [3.349538, 1.479, 2.52068], [1.343677, -0.0, 3.203631], [7.234782, 1.479, 3.122227], [4.964054, -0.0, 4.209224], [-0.992496, 1.479, 4.203889], [8.690586, 0.0, 5.00891], [2.794494, 1.479, 4.978799], [7.42365, 0.0, 1.781502], [1.487961, 1.479, 1.806727], [3.16067, -0.0, 3.861404], [9.096359, 1.479, 3.836179], [10.553419, 0.0, 1.130171], [4.596659, 1.479, 1.12481], [0.030902, -0.0, 4.512736], [5.987662, 1.479, 4.518097]]}}, {"material": "β-AlIn₀.₂₅Ga₀.₇₅O₃", "is_an_ordered_model_of_an_alloy": true, "strains_along_the_cell_vectors_in_the_plane_percent": [-1.95, -2.09], "principal_strains_in_the_plane_percent": [-2.09, -1.95], "strain_along_the_growth_percent": 1.56, "mean_bonds_A": {"In–O": 2.118, "Al–O": 1.932, "Ga–O in tetrahedra": 1.831, "Al–O in tetrahedra": 1.788}, "electronic_permittivity_r2scan": 3.4, "share_of_exact_exchange": 0.294, "orbitals_of_the_edges_r2scan": {"valence": {"O 2p": 0.979, "Al 3p": 0.006}, "conduction": {"O 2s": 0.286, "O 2p": 0.099, "In 5s": 0.172, "Al 3s": 0.125, "Al 3p": 0.008, "Ga 4s": 0.288, "Ga 4p": 0.017}}, "gap_eV": {"r²SCAN": 3.563, "HSE06": 4.671, "dielectric-dependent hybrid": 5.859, "that hybrid with spin–orbit coupling": 5.86}, "structure_before_relaxing_A": {"symbols": ["O", "O", "O", "O", "O", "O", "O", "O", "O", "O", "O", "O", "In", "Al", "Al", "Al", "Ga", "Ga", "Al", "Ga"], "cell": [[11.975, 0.0, 0.0], [0.0, 2.958, 0.0], [-1.357192, 0.0, 5.677992]], "positions": [[1.826584, 0.0, 0.624579], [7.814084, 1.479, 0.624579], [5.590802, 0.0, 1.459244], [11.578302, 1.479, 1.459244], [9.310232, 0.0, 2.481283], [3.322732, 1.479, 2.481283], [1.307576, 0.0, 3.19671], [7.295076, 1.479, 3.19671], [5.027006, 0.0, 4.218748], [-0.960494, 1.479, 4.218748], [8.791224, 0.0, 5.053413], [2.803724, 1.479, 5.053413], [7.477342, 0.0, 1.78289], [1.489842, 1.479, 1.78289], [3.140466, 0.0, 3.895103], [9.127966, 1.479, 3.895103], [10.619026, 0.0, 1.163988], [4.631526, 1.479, 1.163988], [-0.001218, 0.0, 4.514004], [5.986282, 1.479, 4.514004]]}, "structure_after_relaxing_A": {"symbols": ["O", "O", "O", "O", "O", "O", "O", "O", "O", "O", "O", "O", "In", "Al", "Al", "Al", "Ga", "Ga", "Al", "Ga"], "cell": [[11.975, 0.0, 0.0], [0.0, 2.958, 0.0], [-1.358733, 0.0, 5.696381]], "positions": [[1.83934, 0.0, 0.650428], [7.956663, 1.479, 0.485571], [5.397409, -0.0, 1.340729], [11.653132, 1.479, 1.490907], [9.471416, 0.0, 2.641515], [3.219327, 1.479, 2.490013], [1.262859, -0.0, 3.198102], [7.380559, 1.479, 3.384595], [4.899843, -0.0, 4.159731], [-0.839654, 1.479, 4.329918], [8.963543, 0.0, 5.085032], [2.704399, 1.479, 4.928743], [7.43146, 0.0, 1.839864], [1.446951, 1.479, 1.823172], [3.065667, -0.0, 3.80949], [9.292738, 1.479, 3.989378], [10.642085, 0.0, 1.186999], [4.374451, 1.479, 1.029637], [0.080889, 0.0, 4.590338], [5.919598, 1.479, 4.509644]]}}], "superlattice": {"thicknesses_A": {"β-Al₀.₅Ga₁.₅O₃": 14.1, "β-AlIn₀.₂₅Ga₀.₇₅O₃": 14.2}, "atoms_held": [1, 4, 7, 10, 13, 16, 19, 21, 23, 25, 26, 28, 31, 34, 37, 39, 41, 44, 46, 48, 51, 53, 54, 56, 58, 60, 63, 66, 69, 72, 75, 78, 80, 82, 85, 88, 91, 93, 95, 98], "structure_before_relaxing_A": {"symbols": ["O", "O", "O", "O", "O", "O", "O", "O", "O", "O", "O", "O", "O", "O", "O", "O", "O", "O", "O", "O", "O", "O", "O", "O", "O", "O", "O", "O", "O", "O", "Al", "Al", "Al", "Ga", "Ga", "Ga", "Al", "Al", "Ga", "Ga", "Ga", "Ga", "Ga", "Ga", "Ga", "Ga", "Ga", "Ga", "Ga", "Ga", "O", "O", "O", "O", "O", "O", "O", "O", "O", "O", "O", "O", "O", "O", "O", "O", "O", "O", "O", "O", "O", "O", "O", "O", "O", "O", "O", "O", "O", "O", "In", "In", "Al", "Al", "Al", "Al", "Al", "Al", "Al", "Al", "Ga", "Ga", "Ga", "Ga", "Al", "Al", "Al", "Ga", "Ga", "Ga"], "cell": [[11.975, 0.0, 0.0], [0.0, 2.958, 0.0], [5.101468, 0.0, 28.348217]], "positions": [[1.893735, 0.0, 0.633996], [12.478055, 0.0, 6.276902], [11.087375, 0.0, 11.919808], [7.789827, 1.479, 0.664107], [6.399147, 1.479, 6.307013], [5.008467, 1.479, 11.949919], [5.620267, 0.0, 1.433682], [4.229587, 0.0, 7.076588], [2.838907, 0.0, 12.719494], [11.576817, 1.479, 1.439017], [10.186137, 1.479, 7.081923], [8.795457, 1.479, 12.724829], [9.240644, 0.0, 2.439275], [7.849964, 0.0, 8.082181], [6.459284, 0.0, 13.725087], [3.349538, 1.479, 2.52068], [1.958858, 1.479, 8.163586], [12.543178, 1.479, 13.806492], [1.343677, 0.0, 3.203631], [11.927997, 0.0, 8.846537], [7.234782, 1.479, 3.122227], [5.844102, 1.479, 8.765133], [4.964054, 0.0, 4.209224], [3.573374, 0.0, 9.85213], [10.982504, 1.479, 4.203889], [9.591824, 1.479, 9.846795], [8.690586, 0.0, 5.00891], [7.299906, 0.0, 10.651816], [2.794494, 1.479, 4.978799], [13.378814, 1.479, 10.621705], [7.42365, 0.0, 1.781502], [6.03297, 0.0, 7.424408], [4.64229, 0.0, 13.067314], [1.487961, 1.479, 1.806727], [12.072281, 1.479, 7.449633], [10.681601, 1.479, 13.092539], [3.16067, 0.0, 3.861404], [1.76999, 0.0, 9.50431], [9.096359, 1.479, 3.836179], [7.705679, 1.479, 9.479085], [10.553419, 0.0, 1.130171], [9.162739, 0.0, 6.773077], [7.772059, 0.0, 12.415983], [4.596659, 1.479, 1.12481], [3.205979, 1.479, 6.767716], [13.790299, 1.479, 12.410622], [12.005902, 0.0, 4.512736], [10.615222, 0.0, 10.155642], [5.987662, 1.479, 4.518097], [4.596982, 1.479, 10.161003], [9.658273, 0.0, 17.605884], [8.29954, 0.0, 23.302265], [3.800596, 1.479, 17.441027], [14.416863, 1.479, 23.137408], [13.216342, 0.0, 18.296185], [11.857609, 0.0, 23.992566], [7.497065, 1.479, 18.446363], [6.138332, 1.479, 24.142744], [5.315349, 0.0, 19.596971], [15.931616, 0.0, 25.293352], [11.03826, 1.479, 19.445469], [9.679527, 1.479, 25.14185], [10.440525, 0.0, 14.457177], [9.081792, 0.0, 20.153558], [7.723059, 0.0, 25.849939], [4.583225, 1.479, 14.64367], [15.199492, 1.479, 20.340051], [13.840759, 1.479, 26.036432], [14.077509, 0.0, 15.418806], [12.718776, 0.0, 21.115187], [11.360043, 0.0, 26.811568], [8.338012, 1.479, 15.588993], [6.979279, 1.479, 21.285374], [5.620546, 1.479, 26.981755], [6.166209, 0.0, 16.344107], [4.807476, 0.0, 22.040488], [15.423743, 0.0, 27.736869], [11.882065, 1.479, 16.187818], [10.523332, 1.479, 21.884199], [9.164599, 1.479, 27.58058], [15.250393, 0.0, 18.79532], [13.89166, 0.0, 24.491701], [9.265884, 1.479, 18.778628], [7.907151, 1.479, 24.475009], [12.243333, 0.0, 15.068565], [10.8846, 0.0, 20.764946], [9.525867, 0.0, 26.461327], [6.495404, 1.479, 15.248453], [5.136671, 1.479, 20.944834], [15.752938, 1.479, 26.641215], [6.486018, 0.0, 18.142455], [5.127285, 0.0, 23.838836], [12.193384, 1.479, 17.985093], [10.834651, 1.479, 23.681474], [9.258555, 0.0, 15.849413], [7.899822, 0.0, 21.545794], [6.541089, 0.0, 27.242175], [3.122264, 1.479, 15.768719], [13.738531, 1.479, 21.4651], [12.379798, 1.479, 27.161481]]}, "structure_after_relaxing_A": {"symbols": ["O", "O", "O", "O", "O", "O", "O", "O", "O", "O", "O", "O", "O", "O", "O", "O", "O", "O", "O", "O", "O", "O", "O", "O", "O", "O", "O", "O", "O", "O", "Al", "Al", "Al", "Ga", "Ga", "Ga", "Al", "Al", "Ga", "Ga", "Ga", "Ga", "Ga", "Ga", "Ga", "Ga", "Ga", "Ga", "Ga", "Ga", "O", "O", "O", "O", "O", "O", "O", "O", "O", "O", "O", "O", "O", "O", "O", "O", "O", "O", "O", "O", "O", "O", "O", "O", "O", "O", "O", "O", "O", "O", "In", "In", "Al", "Al", "Al", "Al", "Al", "Al", "Al", "Al", "Ga", "Ga", "Ga", "Ga", "Al", "Al", "Al", "Ga", "Ga", "Ga"], "cell": [[11.975, 0.0, 0.0], [0.0, 2.958, 0.0], [5.101468, 0.0, 28.348217]], "positions": [[1.855499, 0.0, 0.553783], [12.478055, 0.0, 6.276902], [11.060134, 0.0, 11.939508], [7.771049, 1.479, 0.671026], [6.399147, 1.479, 6.307013], [5.049668, 1.479, 11.976052], [5.616239, 0.0, 1.391868], [4.229587, 0.0, 7.076588], [2.878082, 0.0, 12.767229], [11.580573, 1.479, 1.508151], [10.186137, 1.479, 7.081923], [8.772287, 1.479, 12.709191], [9.234669, 0.0, 2.433601], [7.849964, 0.0, 8.082181], [6.51928, 0.0, 13.820418], [3.344621, 1.479, 2.491321], [1.958858, 1.479, 8.163586], [12.525835, 1.479, 13.791401], [1.348917, 0.0, 3.194195], [11.927997, 0.0, 8.846537], [7.228662, 1.479, 3.120452], [5.844102, 1.479, 8.765133], [4.962618, 0.0, 4.192678], [3.573374, 0.0, 9.85213], [10.976113, 1.479, 4.22516], [9.591824, 1.479, 9.846795], [8.690586, 0.0, 5.00891], [7.288073, 0.0, 10.653958], [2.794494, 1.479, 4.978799], [13.394108, 1.479, 10.637282], [7.415442, 0.0, 1.79656], [6.03297, 0.0, 7.424408], [4.707848, 0.0, 13.118273], [1.496276, 1.479, 1.758507], [12.072281, 1.479, 7.449633], [10.636914, 1.479, 13.116333], [3.148394, 0.0, 3.853232], [1.76999, 0.0, 9.50431], [9.101393, 1.479, 3.837056], [7.705679, 1.479, 9.479085], [10.58201, 0.0, 1.149206], [9.162739, 0.0, 6.773077], [7.751949, 0.0, 12.425782], [4.58376, 1.479, 1.094083], [3.205979, 1.479, 6.767716], [13.815885, 1.479, 12.424867], [12.005902, 0.0, 4.512736], [10.613147, 0.0, 10.168665], [5.987662, 1.479, 4.518097], [4.605894, 1.479, 10.178276], [9.628862, 0.0, 17.593305], [8.29954, 0.0, 23.302265], [3.842899, 1.479, 17.434019], [14.416863, 1.479, 23.137408], [13.216342, 0.0, 18.296185], [11.854819, 0.0, 23.975871], [7.497065, 1.479, 18.446363], [6.146139, 1.479, 24.160181], [5.315349, 0.0, 19.596971], [15.913852, 0.0, 25.276946], [11.03826, 1.479, 19.445469], [9.694206, 1.479, 25.159584], [10.466735, 0.0, 14.527234], [9.081792, 0.0, 20.153558], [7.7516, 0.0, 25.872031], [4.56483, 1.479, 14.459457], [15.199492, 1.479, 20.340051], [13.829346, 1.479, 26.062899], [14.130873, 0.0, 15.48741], [12.718776, 0.0, 21.115187], [11.419067, 0.0, 26.816763], [8.283153, 1.479, 15.530541], [6.979279, 1.479, 21.285374], [5.581387, 1.479, 26.950615], [6.121859, 0.0, 16.303584], [4.807476, 0.0, 22.040488], [15.373202, 0.0, 27.709994], [11.914055, 1.479, 16.204335], [10.523332, 1.479, 21.884199], [9.275857, 1.479, 27.645382], [15.250393, 0.0, 18.79532], [13.867776, 0.0, 24.499618], [9.265884, 1.479, 18.778628], [7.927811, 1.479, 24.48194], [12.31095, 0.0, 15.112238], [10.8846, 0.0, 20.764946], [9.574205, 0.0, 26.507668], [6.415354, 1.479, 15.18362], [5.136671, 1.479, 20.944834], [15.717975, 1.479, 26.611281], [6.472391, 0.0, 18.118546], [5.127285, 0.0, 23.838836], [12.205549, 1.479, 17.993609], [10.834651, 1.479, 23.681474], [9.208851, 0.0, 15.847442], [7.899822, 0.0, 21.545794], [6.509202, 0.0, 27.180936], [3.205336, 1.479, 15.727377], [13.738531, 1.479, 21.4651], [12.405703, 1.479, 27.260506]]}}, "run_times": ["r²SCAN relaxation of a strained layer in the DFT code, 2 runs (20 atoms): 17 to 34 s each on 16 vCPUs (AMD EPYC).", "r²SCAN bands and permittivity of a strained layer in the DFT code, 2 runs (20 atoms): 111 to 122 s each on 16 vCPUs (Intel Xeon).", "r²SCAN, HSE06, dielectric-dependent hybrid and spin–orbit levels of a strained layer in the DFT code, 2 runs (20 atoms): 95 to 100 s each on 16 vCPUs (Intel Xeon).", "r²SCAN relaxation of the superlattice (100 atoms): 64 s on 16 vCPUs (AMD EPYC)."]}